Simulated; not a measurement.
{"series": "the reactions of one bond (at In19–O212, one of the stack's own In–O bonds) in a stack of amorphous Al₂O₃ on amorphous InGaZn₄O₇, by the reagent", "what_changes": "the reagent", "about": "These values are gathered from the members' own records, and the series may have further members that aren't given here. A pair of members is compared in the methods that have both. The methods disagree on it if two put it in opposite orders, each by more than any stated margin, and it's otherwise too close to tell if one is within that margin. Signs are counted likewise. A percentage is null where the mean size is within the margin. Agreement between methods doesn't show that they're right.", "quantities": [{"quantity": "the barrier from the start, in eV", "methods_and_checks": ["Plane-wave PAW DFT, with waves that fade out about a cutoff of 510 eV and end at 561, the one k-point (¼, ¼, ¼) and 0.01 eV of Gaussian smearing. A learned potential proposed each route, and r²SCAN and HSE06 each relaxed its ends and its elastic band, unless a member's note says otherwise. The other hybrids are single points on HSE06's path, and the other functionals on r²SCAN's. Each member has its own lowest route, so the partner atoms can differ, as well as what the series changes. A route has a start and an end. Each is this route's own local minimum, with the reactants or the products side by side, and their lowest form can lie well under it. Against 10 measured activation energies of H₂'s reaction with dangling bonds and of the H's loss, with zero-point terms, HSE06 was 0.35 eV off on average (16% of their size). That missed our marks, but beat predicting no change between like cases. The others' mean misses were: HISS 0.36 eV (17%), r²SCAN 0.39 eV (18%). At the Si and Ge of a channel, its barriers counted from H₂ in the gas were on average 0.33 eV too low (21%), and its energies to free an H atom 0.48 eV too high (18%). Some of the measured barriers count from H₂ dissolved in the oxide, which could move that first error by 0.1 eV (6%) either way. Those are all in Si, SiGe, SiC or SiO₂, and no other material's, passivant's or step's energy was checked."], "members": [{"member": "H₂", "note": "The step is In–O + H₂ → In–H + H–O. The two paths differ in whether In20–O120 and Al191–O214 change, so some of the functionals' spread may come from that.", "HSE06": 0.67, "HISS": 0.64, "r²SCAN": 0.78, "r²SCAN+rVV10": 0.81, "RPBE": 0.96}, {"member": "H₂O", "note": "The step is In–O + H₂O → In–OH + H–O. In HSE06 the path passes a well of at least 0.28 eV, so it is more than one step, and only one of its tops was climbed. In r²SCAN the path passes a well of at least 0.38 eV, so it is more than one step, and only one of its tops was climbed. The two paths differ in whether Ga11–O108 changes, so some of the functionals' spread may come from that.", "HSE06": 0.54, "HISS": 0.52, "r²SCAN": 0.65, "r²SCAN+rVV10": 0.69, "RPBE": 0.99}], "agreement": {"margin": 0.05, "all methods": {"on_each_member's_sign": {"agree": 2, "disagree": 0}, "on_each_pair's_order": {"agree": 0, "disagree": 0, "too_close_to_tell": 1}}, "HISS against HSE06": {"on_each_member's_sign": {"agree": 2, "disagree": 0}, "on_each_pair's_order": {"agree": 1, "disagree": 0}, "mean_difference": -0.025, "mean_absolute_difference_as_percent_of_the_mean_size": 4.1, "mean_absolute_difference_in_changes_between_members_as_percent_of_their_mean_size": 7.7}, "r²SCAN against HSE06": {"on_each_member's_sign": {"agree": 2, "disagree": 0}, "on_each_pair's_order": {"agree": 1, "disagree": 0}, "mean_difference": 0.11, "mean_absolute_difference_as_percent_of_the_mean_size": 18.2, "mean_absolute_difference_in_changes_between_members_as_percent_of_their_mean_size": 0.0}, "r²SCAN+rVV10 against HSE06": {"on_each_member's_sign": {"agree": 2, "disagree": 0}, "on_each_pair's_order": {"agree": 1, "disagree": 0}, "mean_difference": 0.145, "mean_absolute_difference_as_percent_of_the_mean_size": 24.0, "mean_absolute_difference_in_changes_between_members_as_percent_of_their_mean_size": 7.7}, "RPBE against HSE06": {"on_each_member's_sign": {"agree": 2, "disagree": 0}, "on_each_pair's_order": {"agree": 0, "disagree": 0, "too_close_to_tell": 1}, "mean_difference": 0.37, "mean_absolute_difference_as_percent_of_the_mean_size": 61.2, "mean_absolute_difference_in_changes_between_members_as_percent_of_their_mean_size": 123.1}}}, {"quantity": "the reverse barrier, in eV", "methods_and_checks": ["Plane-wave PAW DFT, with waves that fade out about a cutoff of 510 eV and end at 561, the one k-point (¼, ¼, ¼) and 0.01 eV of Gaussian smearing. A learned potential proposed each route, and r²SCAN and HSE06 each relaxed its ends and its elastic band, unless a member's note says otherwise. The other hybrids are single points on HSE06's path, and the other functionals on r²SCAN's. Each member has its own lowest route, so the partner atoms can differ, as well as what the series changes. A route has a start and an end. Each is this route's own local minimum, with the reactants or the products side by side, and their lowest form can lie well under it. Against 10 measured activation energies of H₂'s reaction with dangling bonds and of the H's loss, with zero-point terms, HSE06 was 0.35 eV off on average (16% of their size). That missed our marks, but beat predicting no change between like cases. The others' mean misses were: HISS 0.36 eV (17%), r²SCAN 0.39 eV (18%). At the Si and Ge of a channel, its barriers counted from H₂ in the gas were on average 0.33 eV too low (21%), and its energies to free an H atom 0.48 eV too high (18%). Some of the measured barriers count from H₂ dissolved in the oxide, which could move that first error by 0.1 eV (6%) either way. Those are all in Si, SiGe, SiC or SiO₂, and no other material's, passivant's or step's energy was checked."], "members": [{"member": "H₂", "note": "The step is In–O + H₂ → In–H + H–O. The two paths differ in whether In20–O120 and Al191–O214 change, so some of the functionals' spread may come from that.", "HSE06": 0.64, "HISS": 0.74, "r²SCAN": 0.49, "r²SCAN+rVV10": 0.48, "RPBE": 0.39}, {"member": "H₂O", "note": "The step is In–O + H₂O → In–OH + H–O. In HSE06 the path passes a well of at least 0.28 eV, so it is more than one step, and only one of its tops was climbed. In r²SCAN the path passes a well of at least 0.38 eV, so it is more than one step, and only one of its tops was climbed. The two paths differ in whether Ga11–O108 changes, so some of the functionals' spread may come from that.", "HSE06": 0.52, "HISS": 0.67, "r²SCAN": 0.49, "r²SCAN+rVV10": 0.49, "RPBE": 0.54}], "agreement": {"margin": 0.05, "all methods": {"on_each_member's_sign": {"agree": 2, "disagree": 0}, "on_each_pair's_order": {"agree": 0, "disagree": 1}}, "HISS against HSE06": {"on_each_member's_sign": {"agree": 2, "disagree": 0}, "on_each_pair's_order": {"agree": 1, "disagree": 0}, "mean_difference": 0.125, "mean_absolute_difference_as_percent_of_the_mean_size": 21.6, "mean_absolute_difference_in_changes_between_members_as_percent_of_their_mean_size": 41.7}, "r²SCAN against HSE06": {"on_each_member's_sign": {"agree": 2, "disagree": 0}, "on_each_pair's_order": {"agree": 0, "disagree": 0, "too_close_to_tell": 1}, "mean_difference": -0.09, "mean_absolute_difference_as_percent_of_the_mean_size": 15.5, "mean_absolute_difference_in_changes_between_members_as_percent_of_their_mean_size": 100.0}, "r²SCAN+rVV10 against HSE06": {"on_each_member's_sign": {"agree": 2, "disagree": 0}, "on_each_pair's_order": {"agree": 0, "disagree": 0, "too_close_to_tell": 1}, "mean_difference": -0.095, "mean_absolute_difference_as_percent_of_the_mean_size": 16.4, "mean_absolute_difference_in_changes_between_members_as_percent_of_their_mean_size": 108.3}, "RPBE against HSE06": {"on_each_member's_sign": {"agree": 2, "disagree": 0}, "on_each_pair's_order": {"agree": 0, "disagree": 1}, "mean_difference": -0.115, "mean_absolute_difference_as_percent_of_the_mean_size": 23.3, "mean_absolute_difference_in_changes_between_members_as_percent_of_their_mean_size": 225.0}}}, {"quantity": "the reaction energy, in eV", "methods_and_checks": ["Plane-wave PAW DFT, with waves that fade out about a cutoff of 510 eV and end at 561, the one k-point (¼, ¼, ¼) and 0.01 eV of Gaussian smearing. A learned potential proposed each route, and r²SCAN and HSE06 each relaxed its ends and its elastic band, unless a member's note says otherwise. The other hybrids are single points on HSE06's path, and the other functionals on r²SCAN's. Each member has its own lowest route, so the partner atoms can differ, as well as what the series changes. A route has a start and an end. Each is this route's own local minimum, with the reactants or the products side by side, and their lowest form can lie well under it. Against 10 measured activation energies of H₂'s reaction with dangling bonds and of the H's loss, with zero-point terms, HSE06 was 0.35 eV off on average (16% of their size). That missed our marks, but beat predicting no change between like cases. The others' mean misses were: HISS 0.36 eV (17%), r²SCAN 0.39 eV (18%). At the Si and Ge of a channel, its barriers counted from H₂ in the gas were on average 0.33 eV too low (21%), and its energies to free an H atom 0.48 eV too high (18%). Some of the measured barriers count from H₂ dissolved in the oxide, which could move that first error by 0.1 eV (6%) either way. Those are all in Si, SiGe, SiC or SiO₂, and no other material's, passivant's or step's energy was checked."], "members": [{"member": "H₂", "note": "The step is In–O + H₂ → In–H + H–O. The two paths differ in whether In20–O120 and Al191–O214 change, so some of the functionals' spread may come from that.", "HSE06": 0.03, "HISS": -0.1, "r²SCAN": 0.29, "r²SCAN+rVV10": 0.33, "RPBE": 0.57}, {"member": "H₂O", "note": "The step is In–O + H₂O → In–OH + H–O. In HSE06 the path passes a well of at least 0.28 eV, so it is more than one step, and only one of its tops was climbed. In r²SCAN the path passes a well of at least 0.38 eV, so it is more than one step, and only one of its tops was climbed. The two paths differ in whether Ga11–O108 changes, so some of the functionals' spread may come from that.", "HSE06": 0.02, "HISS": -0.15, "r²SCAN": 0.17, "r²SCAN+rVV10": 0.2, "RPBE": 0.45}], "agreement": {"margin": 0.05, "all methods": {"on_each_member's_sign": {"agree": 0, "disagree": 2}, "on_each_pair's_order": {"agree": 0, "disagree": 0, "too_close_to_tell": 1}}, "HISS against HSE06": {"on_each_member's_sign": {"agree": 0, "disagree": 0, "too_close_to_tell": 2}, "on_each_pair's_order": {"agree": 0, "disagree": 0, "too_close_to_tell": 1}, "mean_difference": -0.15, "mean_absolute_difference_as_percent_of_the_mean_size": null, "mean_absolute_difference_in_changes_between_members_as_percent_of_their_mean_size": null}, "r²SCAN against HSE06": {"on_each_member's_sign": {"agree": 0, "disagree": 0, "too_close_to_tell": 2}, "on_each_pair's_order": {"agree": 0, "disagree": 0, "too_close_to_tell": 1}, "mean_difference": 0.205, "mean_absolute_difference_as_percent_of_the_mean_size": null, "mean_absolute_difference_in_changes_between_members_as_percent_of_their_mean_size": null}, "r²SCAN+rVV10 against HSE06": {"on_each_member's_sign": {"agree": 0, "disagree": 0, "too_close_to_tell": 2}, "on_each_pair's_order": {"agree": 0, "disagree": 0, "too_close_to_tell": 1}, "mean_difference": 0.24, "mean_absolute_difference_as_percent_of_the_mean_size": null, "mean_absolute_difference_in_changes_between_members_as_percent_of_their_mean_size": null}, "RPBE against HSE06": {"on_each_member's_sign": {"agree": 0, "disagree": 0, "too_close_to_tell": 2}, "on_each_pair's_order": {"agree": 0, "disagree": 0, "too_close_to_tell": 1}, "mean_difference": 0.485, "mean_absolute_difference_as_percent_of_the_mean_size": null, "mean_absolute_difference_in_changes_between_members_as_percent_of_their_mean_size": null}}}, {"quantity": "the top's height over the separated reactants, with the site neutral, any molecule in the gas and any carrier at the band edge of amorphous InGaZn₄O₇, in eV", "methods_and_checks": ["Plane-wave PAW DFT, with waves that fade out about a cutoff of 510 eV and end at 561, the one k-point (¼, ¼, ¼) and 0.01 eV of Gaussian smearing. A learned potential proposed each route, and r²SCAN and HSE06 each relaxed its ends and its elastic band, unless a member's note says otherwise. The other hybrids are single points on HSE06's path, and the other functionals on r²SCAN's. Each member has its own lowest route, so the partner atoms can differ, as well as what the series changes. A route has a start and an end. Each is this route's own local minimum, with the reactants or the products side by side, and their lowest form can lie well under it. Against 10 measured activation energies of H₂'s reaction with dangling bonds and of the H's loss, with zero-point terms, HSE06 was 0.35 eV off on average (16% of their size). That missed our marks, but beat predicting no change between like cases. The others' mean misses were: HISS 0.36 eV (17%), r²SCAN 0.39 eV (18%). At the Si and Ge of a channel, its barriers counted from H₂ in the gas were on average 0.33 eV too low (21%), and its energies to free an H atom 0.48 eV too high (18%). Some of the measured barriers count from H₂ dissolved in the oxide, which could move that first error by 0.1 eV (6%) either way. Those are all in Si, SiGe, SiC or SiO₂, and no other material's, passivant's or step's energy was checked."], "members": [{"member": "H₂", "note": "The step is In–O + H₂ → In–H + H–O. The two paths differ in whether In20–O120 and Al191–O214 change, so some of the functionals' spread may come from that.", "HSE06": 1.29, "HISS": 1.22, "r²SCAN": 1.3, "r²SCAN+rVV10": 1.2, "RPBE": 1.92}, {"member": "H₂O", "note": "The step is In–O + H₂O → In–OH + H–O. In HSE06 the path passes a well of at least 0.28 eV, so it is more than one step, and only one of its tops was climbed. In r²SCAN the path passes a well of at least 0.38 eV, so it is more than one step, and only one of its tops was climbed. The two paths differ in whether Ga11–O108 changes, so some of the functionals' spread may come from that.", "HSE06": 0.99, "HISS": 0.88, "r²SCAN": 0.8, "r²SCAN+rVV10": 0.55, "RPBE": 2.15}], "agreement": {"margin": 0.05, "all methods": {"on_each_member's_sign": {"agree": 2, "disagree": 0}, "on_each_pair's_order": {"agree": 0, "disagree": 1}}, "HISS against HSE06": {"on_each_member's_sign": {"agree": 2, "disagree": 0}, "on_each_pair's_order": {"agree": 1, "disagree": 0}, "mean_difference": -0.09, "mean_absolute_difference_as_percent_of_the_mean_size": 7.9, "mean_absolute_difference_in_changes_between_members_as_percent_of_their_mean_size": 13.3}, "r²SCAN against HSE06": {"on_each_member's_sign": {"agree": 2, "disagree": 0}, "on_each_pair's_order": {"agree": 1, "disagree": 0}, "mean_difference": -0.09, "mean_absolute_difference_as_percent_of_the_mean_size": 8.8, "mean_absolute_difference_in_changes_between_members_as_percent_of_their_mean_size": 66.7}, "r²SCAN+rVV10 against HSE06": {"on_each_member's_sign": {"agree": 2, "disagree": 0}, "on_each_pair's_order": {"agree": 1, "disagree": 0}, "mean_difference": -0.265, "mean_absolute_difference_as_percent_of_the_mean_size": 23.2, "mean_absolute_difference_in_changes_between_members_as_percent_of_their_mean_size": 116.7}, "RPBE against HSE06": {"on_each_member's_sign": {"agree": 2, "disagree": 0}, "on_each_pair's_order": {"agree": 0, "disagree": 1}, "mean_difference": 0.895, "mean_absolute_difference_as_percent_of_the_mean_size": 78.5, "mean_absolute_difference_in_changes_between_members_as_percent_of_their_mean_size": 176.7}}}]}